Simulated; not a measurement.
{"material": "amorphous SiO₂/largely crystalline HfO₂ with an oxide layer of 75% La and 25% Tc", "family": "dipole layers between amorphous silica and largely crystalline hafnia", "design": {"dopant": "La", "codopant": "Tc", "share": 25}, "added_cations_1e14_per_cm2": {"La": 5.44, "Tc": 1.81}, "method": "Learned potentials made this structure. NEP89 quenched the two films, and PET-MAD relaxed them, and then, with every mass set to 25 u, melted the middle of the stack at 5000 K, held it at 3200 K for 4.5 ps, cooled it to 1400 K in 9 ps and then to 100 K, and relaxed it. r²SCAN at 500 eV (PAW, Γ point, dipole correction) then relaxed it for up to 12 steps, towards 0.12 eV/Å. Atoms tagged 0 stayed where the potentials put them, and those tagged 2 moved as one body. The undoped stacks' and crystalline oxides' values were calculated beforehand in the DFT code, with the same PAW files. A threshold shift is the vacuum step of a blank, which is the same stack with a layer of HfO₂, less this stack's. In trials with Tc alone, no chain of bonds joined the silica to the hafnia in 8 of 11 cells. The shift of such a cell is that of two separate faces with the oxide between them, and not of a bonded gate stack.", "check_against_measurements": "This method missed its check: for six elements, differences between mean shifts were 0.32 V off, where 0.25 was allowed and predicting no change gives 0.44. That supports a large change's direction, and not its size. The other quantities are unchecked. No measured shift was compared for Tc.", "limits": "There is no silicon channel, gate metal or fixed charge, and the layer was put at the interface by hand. The potentials have no explicit long-range electrostatics. PET-MAD's energies favour large dipoles more than r²SCAN's do, so it probably exaggerates differences between layers. The slab's free faces can set its gap. The melt's height is fixed by an assumed volume for each oxide, which the added thickness mostly repeats.", "note": "This is one small glass. Its step scatters from glass to glass by 0.6 to 1.2 V, depending on the layer, so only the mean of many is a prediction. A state's shares are as the DFT code divides it among the atoms, and another division would give other shares.", "zero_of_the_shifts": "The blank only adds HfO₂ to HfO₂, which should shift nothing, yet its vacuum step lies 0.26 ± 0.05 V from that of the stack with no layer, for an unknown cause. So the zero of these shifts is unsure by about that much, and those from the blank were mostly more negative than the measured ones.", "threshold_shift_of_all_cells_V": {"mean": -0.511, "standard_error": 0.071, "cells": 113, "mean_from_the_stack_with_no_layer": -0.247}, "r2SCAN": {"vacuum_step_hafnia_less_silica_eV": -0.575, "slab_gap_eV": 1.036, "highest_filled_state_shares": {"O": 0.95, "Si": 0.0, "Hf": 0.03, "Tc": 0.0, "La": 0.02}, "lowest_empty_state_shares": {"O": 0.46, "Si": 0.01, "Hf": 0.0, "Tc": 0.51, "La": 0.03}, "threshold_shift_V": -0.423, "largest_force_left_eV_per_angstrom": 1.202, "dopants": {"La": {"effective_coordination_number": 5.65, "oxygen_bond_angstrom": 2.448, "share_of_its_oxygens_on_Si": 0.26, "share_of_its_oxygens_on_Hf": 0.52}, "Tc": {"effective_coordination_number": 4.35, "oxygen_bond_angstrom": 1.776, "share_of_its_oxygens_on_Si": 0.2, "share_of_its_oxygens_on_Hf": 0.2}}, "Si_O_Si_bridges": 44, "oxygens_on_one_Si": 8, "O_O_bonds": 0}, "structure_from_the_learned_potentials": {"cell_angstrom": [10.5, 10.5, 30.0], "elements": "O O Si Si Si Si O Si O O O Si O O O O O O O O Si Si Si Si O O O O O O O Si O O O O O O Si O Si O O O Si Si Si Si O O Si Si Si O O O Si O O O O O O Si Si Si O O O O O O Hf O O O Hf O Hf O O Hf Hf O Hf O O O O Hf O Hf Hf O O O O O O O O O O O O O O O O Hf O O Hf Hf O Hf O O O O Hf Hf Hf O Hf Hf Hf Hf O O O O O O Hf O O O O Hf Hf O O Hf Tc O O O O Tc La O La O O O O O La La O La La O O O O O", "tags": "010000111110011101010010010000100010011011011011111011111011000100110000112111222221222122211122112221212111111212222112121212211211222112112121111111111111111111111111", "positions_angstrom": [[1.488, 1.186, 6.81], [1.198, 10.049, 11.291], [5.208, 3.607, 6.154], [2.001, 6.512, 8.375], [0.108, 1.765, 7.504], [2.524, 10.424, 6.584], [0.867, 4.936, 13.178], [8.742, 1.904, 12.446], [2.875, 1.555, 12.664], [3.716, 1.192, 10.101], [10.134, 1.558, 11.663], [10.142, 4.735, 7.804], [2.964, 9.984, 8.102], [8.878, 7.38, 9.695], [4.759, 9.298, 9.62], [9.17, 3.398, 13.036], [0.076, 7.246, 5.01], [4.95, 10.278, 11.995], [6.92, 10.474, 6.022], [0.43, 8.59, 14.602], [5.449, 0.636, 6.356], [6.545, 5.991, 6.295], [1.3, 6.006, 12.099], [3.738, 6.014, 6.019], [5.057, 3.62, 7.77], [6.503, 3.828, 9.91], [7.717, 6.801, 5.539], [5.443, 2.107, 5.677], [2.614, 6.814, 5.186], [1.752, 9.341, 5.652], [2.594, 7.153, 9.732], [5.653, 4.68, 8.833], [9.348, 0.839, 6.995], [1.266, 7.563, 7.378], [7.009, 8.897, 10.789], [9.539, 5.99, 6.983], [3.376, 6.123, 7.604], [4.732, 7.585, 11.459], [8.24, 4.753, 12.943], [9.103, 8.836, 6.125], [5.404, 9.014, 11.043], [0.299, 1.361, 9.127], [10.342, 3.314, 7.024], [1.18, 7.61, 12.425], [6.457, 3.139, 11.36], [9.23, 7.217, 5.939], [4.08, 1.184, 11.711], [8.129, 5.272, 15.926], [4.636, 5.454, 9.839], [9.196, 4.742, 9.155], [0.066, 0.468, 10.514], [4.172, 0.146, 8.981], [3.767, 6.512, 10.69], [6.755, 4.102, 12.662], [8.473, 5.639, 11.623], [0.37, 5.916, 10.77], [9.336, 5.93, 10.289], [7.96, 9.428, 8.219], [9.341, 9.942, 10.306], [8.178, 1.087, 13.699], [6.523, 4.466, 5.728], [3.907, 4.44, 5.591], [3.986, 0.092, 5.836], [8.26, 8.896, 9.73], [1.427, 7.761, 5.762], [8.323, 10.082, 6.793], [5.123, 2.424, 11.87], [2.885, 5.722, 11.793], [5.176, 6.732, 5.828], [1.083, 5.178, 8.415], [6.45, 5.825, 7.946], [5.37, 0.556, 7.976], [7.583, 4.872, 20.794], [5.764, 3.002, 20.884], [7.536, 4.265, 23.168], [4.857, 3.922, 16.896], [2.8, 9.188, 19.531], [2.384, 7.83, 20.992], [7.537, 8.046, 24.546], [0.542, 6.799, 22.965], [4.037, 4.271, 23.177], [5.787, 5.381, 23.451], [4.035, 8.049, 24.552], [10.356, 0.989, 18.809], [5.787, 0.137, 23.459], [0.537, 4.27, 23.177], [9.286, 1.5, 24.939], [9.18, 0.478, 21.284], [2.286, 1.505, 24.947], [4.036, 2.801, 24.57], [5.787, 1.502, 24.937], [9.38, 9.531, 19.106], [3.965, 6.509, 20.871], [3.043, 3.136, 15.379], [2.287, 9.197, 24.983], [2.287, 3.949, 24.99], [8.294, 5.576, 14.302], [7.391, 0.695, 16.405], [9.283, 3.945, 24.988], [0.54, 9.524, 23.167], [4.029, 1.552, 22.984], [4.457, 7.83, 19.432], [2.285, 6.754, 24.93], [4.699, 0.988, 16.472], [7.535, 1.547, 22.982], [3.927, 5.224, 19.271], [9.671, 8.885, 17.273], [1.45, 3.6, 17.749], [2.436, 0.459, 21.196], [7.388, 1.45, 20.608], [5.781, 5.669, 21.409], [4.025, 6.8, 22.966], [5.634, 6.846, 17.822], [0.539, 8.047, 24.552], [5.789, 9.193, 24.978], [2.287, 0.143, 23.464], [7.537, 9.52, 23.16], [0.84, 3.013, 20.412], [0.69, 9.368, 20.101], [4.035, 9.524, 23.167], [0.36, 7.123, 20.799], [0.537, 2.8, 24.571], [4.231, 1.482, 20.833], [9.288, 6.75, 24.919], [0.519, 1.125, 20.738], [9.287, 5.381, 23.451], [2.286, 5.387, 23.456], [2.006, 4.336, 19.522], [5.79, 0.357, 21.345], [5.79, 3.947, 24.989], [7.564, 10.405, 19.245], [9.364, 5.546, 21.33], [5.785, 6.753, 24.917], [0.538, 1.552, 22.984], [7.537, 2.798, 24.567], [6.685, 5.274, 19.003], [8.361, 3.169, 20.112], [9.286, 9.19, 24.977], [3.486, 2.721, 19.357], [5.312, 3.7, 18.868], [9.288, 0.137, 23.46], [9.177, 7.807, 20.03], [7.535, 6.794, 22.963], [5.984, 0.098, 17.785], [1.281, 9.31, 13.165], [7.643, 2.043, 11.274], [4.548, 5.164, 14.302], [7.814, 3.656, 16.099], [6.297, 1.967, 18.69], [3.659, 4.872, 15.684], [9.435, 10.463, 15.492], [9.544, 5.466, 16.702], [6.225, 2.203, 15.183], [4.155, 0.186, 19.15], [0.337, 1.776, 15.97], [2.861, 9.429, 13.648], [6.927, 6.193, 16.453], [0.499, 0.337, 13.652], [2.548, 1.517, 17.194], [9.705, 3.122, 17.72], [4.005, 6.349, 16.777], [1.243, 2.769, 13.752], [0.784, 7.198, 16.896], [2.052, 5.526, 15.51], [0.944, 6.118, 19.141], [2.14, 9.054, 17.725], [6.071, 8.668, 17.41], [2.316, 5.321, 21.359]]}, "structure_after_r2SCAN": {"cell_angstrom": [10.5, 10.5, 30.0], "elements": "O O Si Si Si Si O Si O O O Si O O O O O O O O Si Si Si Si O O O O O O O Si O O O O O O Si O Si O O O Si Si Si Si O O Si Si Si O O O Si O O O O O O Si Si Si O O O O O O Hf O O O Hf O Hf O O Hf Hf O Hf O O O O Hf O Hf Hf O O O O O O O O O O O O O O O O Hf O O Hf Hf O Hf O O O O Hf Hf Hf O Hf Hf Hf Hf O O O O O O Hf O O O O Hf Hf O O Hf Tc O O O O Tc La O La O O O O O La La O La La O O O O O", "tags": "010000111110011101010010010000100010011011011011111011111011000100110000112111222221222122211122112221212111111212222112121212211211222112112121111111111111111111111111", "positions_angstrom": [[1.488, 1.186, 6.81], [1.263, 10.101, 11.228], [5.208, 3.607, 6.154], [2.001, 6.512, 8.375], [0.108, 1.765, 7.504], [2.524, 10.424, 6.584], [0.832, 5.197, 13.3], [8.903, 2.054, 12.354], [3.025, 1.566, 12.686], [3.743, 1.184, 10.113], [10.277, 1.657, 11.59], [10.142, 4.735, 7.804], [2.964, 9.984, 8.102], [9.013, 7.458, 9.619], [4.773, 9.291, 9.599], [9.322, 3.589, 12.818], [0.076, 7.246, 5.01], [5.035, 10.262, 11.963], [6.92, 10.474, 6.022], [0.459, 8.745, 14.507], [5.449, 0.636, 6.356], [6.545, 5.991, 6.295], [1.315, 6.12, 12.125], [3.738, 6.014, 6.019], [5.057, 3.62, 7.77], [6.562, 3.844, 9.869], [7.717, 6.801, 5.539], [5.443, 2.107, 5.677], [2.614, 6.814, 5.186], [1.752, 9.341, 5.652], [2.6, 7.142, 9.734], [5.653, 4.68, 8.833], [9.348, 0.839, 6.995], [1.266, 7.563, 7.378], [7.04, 8.831, 10.751], [9.539, 5.99, 6.983], [3.376, 6.123, 7.604], [4.736, 7.574, 11.433], [8.304, 4.876, 12.83], [9.103, 8.836, 6.125], [5.438, 8.986, 11.01], [0.323, 1.383, 9.1], [10.342, 3.314, 7.024], [1.284, 7.744, 12.346], [6.564, 3.128, 11.298], [9.23, 7.217, 5.939], [4.188, 1.172, 11.704], [8.305, 5.561, 15.836], [4.626, 5.418, 9.848], [9.212, 4.777, 9.16], [0.112, 0.501, 10.479], [4.172, 0.146, 8.981], [3.768, 6.492, 10.691], [6.867, 4.089, 12.604], [8.405, 5.804, 11.526], [0.377, 5.932, 10.806], [9.37, 6.0, 10.25], [7.96, 9.428, 8.219], [9.332, 10.019, 10.337], [8.423, 1.316, 13.681], [6.523, 4.466, 5.728], [3.907, 4.44, 5.591], [3.986, 0.092, 5.836], [8.306, 8.929, 9.722], [1.427, 7.761, 5.762], [8.323, 10.082, 6.793], [5.254, 2.396, 11.81], [2.878, 5.712, 11.804], [5.176, 6.732, 5.828], [1.083, 5.178, 8.415], [6.45, 5.825, 7.946], [5.37, 0.556, 7.976], [7.846, 5.182, 20.664], [6.25, 3.519, 20.768], [7.878, 4.721, 23.002], [4.972, 4.043, 16.788], [3.087, 9.498, 19.178], [2.598, 8.225, 20.699], [7.879, 8.502, 24.381], [0.884, 7.255, 22.799], [4.379, 4.727, 23.011], [6.13, 5.838, 23.285], [4.377, 8.505, 24.386], [10.411, 1.476, 18.555], [6.129, 0.593, 23.293], [0.879, 4.726, 23.011], [9.629, 1.956, 24.774], [9.554, 0.904, 21.094], [2.628, 1.961, 24.781], [4.379, 3.257, 24.405], [6.129, 1.958, 24.771], [9.73, 9.991, 18.991], [4.311, 6.977, 20.741], [3.367, 3.612, 14.93], [2.629, 9.653, 24.818], [2.629, 4.405, 24.824], [8.333, 5.69, 14.184], [7.71, 1.096, 16.375], [9.625, 4.401, 24.823], [0.882, 9.98, 23.001], [4.371, 2.008, 22.818], [4.86, 8.283, 19.347], [2.627, 7.211, 24.764], [5.052, 1.277, 16.231], [7.877, 2.003, 22.816], [4.376, 5.697, 19.119], [10.004, 9.216, 17.21], [2.046, 4.38, 17.35], [2.757, 1.045, 21.111], [7.728, 1.829, 20.46], [6.115, 6.137, 21.236], [4.367, 7.256, 22.8], [5.945, 7.226, 17.762], [0.881, 8.503, 24.386], [6.131, 9.649, 24.813], [2.629, 0.599, 23.299], [7.879, 9.976, 22.995], [1.102, 3.485, 19.841], [1.201, 10.168, 19.631], [4.377, 9.98, 23.001], [0.684, 7.288, 20.684], [0.879, 3.256, 24.406], [4.559, 1.851, 20.616], [9.63, 7.206, 24.753], [0.862, 1.633, 20.508], [9.629, 5.837, 23.285], [2.628, 5.843, 23.29], [2.421, 4.834, 19.276], [6.11, 0.764, 21.183], [6.132, 4.403, 24.824], [7.853, 10.755, 19.112], [9.681, 5.879, 21.158], [6.127, 7.209, 24.752], [0.881, 2.008, 22.818], [7.879, 3.254, 24.402], [7.042, 5.659, 18.844], [8.676, 3.525, 19.832], [9.628, 9.646, 24.811], [3.83, 3.226, 19.283], [5.665, 4.102, 18.713], [9.63, 0.593, 23.294], [9.71, 8.37, 20.085], [7.877, 7.25, 22.797], [6.296, 0.438, 17.654], [1.362, 9.428, 13.104], [7.774, 2.065, 11.198], [5.276, 5.501, 14.374], [7.99, 3.988, 16.199], [6.334, 2.209, 18.771], [3.991, 5.265, 15.451], [9.75, 10.851, 15.558], [9.78, 5.803, 16.466], [6.514, 2.562, 15.057], [4.279, 0.604, 18.864], [0.788, 2.18, 15.789], [2.94, 9.47, 13.604], [7.193, 6.579, 16.346], [0.688, 0.5, 13.566], [3.086, 2.206, 16.984], [10.146, 3.616, 17.674], [4.394, 6.555, 16.688], [1.424, 2.971, 13.618], [1.041, 7.361, 16.672], [2.64, 6.199, 14.893], [1.145, 6.419, 18.922], [2.552, 8.938, 17.46], [6.344, 9.025, 17.242], [2.623, 5.762, 21.152]]}, "run_times": ["melt and quench of 2 cells with the learned potential PET-MAD, 64 runs (168 atoms): 2,134 to 11,784 s each on 4 vCPUs (AMD EPYC, Intel Xeon).", "r²SCAN relaxation, 128 runs (168 atoms): 155 to 1,141 s each on 16 vCPUs (AMD EPYC, Intel Xeon).", "HSE06 single point, 4 runs (168 atoms): 984 to 2,833 s each on 16 vCPUs (AMD EPYC, Intel Xeon)."]}